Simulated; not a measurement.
{"series": "Core levels after adsorption of the compounds MCl4 on bare C54-TiSi₂(001)", "what_changes": "the central atom M", "about": "These values are gathered from the members' own records, and the series may have further members that aren't given here. A pair of members is compared in the methods that have both. The methods disagree on it if two put it in opposite orders, each by more than any stated margin, and it's otherwise too close to tell if one is within that margin. Signs are counted likewise. A percentage is null where the mean size is within the margin. Agreement between methods doesn't show that they're right.", "quantities": [{"quantity": "shift of the named atom's line from the free molecule's, in eV", "methods_and_checks": ["Plane-wave PAW DFT in VASP 6.6.1, as the difference of total energies with and without a core hole, corrected on a surface for the hole's periodic images. Each functional takes the same structure, which r²SCAN+rVV10 in our DFT code relaxed, mostly from a learned potential's proposal. Each element's binding energies are tied to one measured line, so the functionals' agreement on their size shows little, and it's their changes between members that test them. The runs have a frozen core, and on our test molecules r²SCAN's 2p shifts of Al, Si, P and S were on average 6 to 7% larger than all-electron PySCF's, by up to 0.6 eV, and some metals' were off by as large a share or more. A small shift whose initial- and final-state parts nearly cancel can be off by a larger one. A member with unlike atoms of an element gives the sort that its note names. Unless the quantity names an element, that atom can be of another element from one member to the next, as the one that binds comes first. Outside metals each face has its own zero, its vacuum level, so a change of binding energy between faces includes that of their potentials, and spectra wouldn't show it as it stands. Members can differ in their site and coverage, and their own records have the known errors."], "members": [{"member": "SiCl4", "note": "2p3/2 of Si in SiCl4, bonded to 4 Cl; counted from free SiCl4's Si bonded to 4 Cl; its sort is unchecked against measurements", "r²SCAN": -2.93, "RPBE": -3.08, "PBEsol": -2.95}, {"member": "ZrCl4", "note": "3d5/2 of Zr in ZrCl4, bonded to 4 Cl, and to 2 Si and 2 Ti of the surface; counted from free ZrCl4's Zr bonded to 4 Cl; its own record has a doubt; its sort is unchecked against measurements", "r²SCAN": -5.86, "RPBE": -5.67, "PBEsol": -5.49}, {"member": "HfCl4", "note": "4f7/2 of Hf in HfCl4, bonded to 4 Cl, and to 2 Si and 2 Ti of the surface; counted from free HfCl4's Hf bonded to 4 Cl; its own record has a doubt; its sort is unchecked against measurements", "r²SCAN": -5.27, "RPBE": -5.09, "PBEsol": -4.94}], "agreement": {"margin": 0.1, "all methods": {"on_each_member's_sign": {"agree": 3, "disagree": 0}, "on_each_pair's_order": {"agree": 3, "disagree": 0}}, "RPBE against r²SCAN": {"on_each_member's_sign": {"agree": 3, "disagree": 0}, "on_each_pair's_order": {"agree": 3, "disagree": 0}, "mean_difference": 0.0733, "mean_absolute_difference_as_percent_of_the_mean_size": 3.7, "mean_absolute_difference_in_changes_between_members_as_percent_of_their_mean_size": 11.6}, "PBEsol against r²SCAN": {"on_each_member's_sign": {"agree": 3, "disagree": 0}, "on_each_pair's_order": {"agree": 3, "disagree": 0}, "mean_difference": 0.227, "mean_absolute_difference_as_percent_of_the_mean_size": 5.1, "mean_absolute_difference_in_changes_between_members_as_percent_of_their_mean_size": 13.3}}}, {"quantity": "Cl 2p3/2 binding energy from the Fermi level, in eV", "methods_and_checks": ["Plane-wave PAW DFT in VASP 6.6.1, as the difference of total energies with and without a core hole, corrected on a surface for the hole's periodic images. Each functional takes the same structure, which r²SCAN+rVV10 in our DFT code relaxed, mostly from a learned potential's proposal. Each element's binding energies are tied to one measured line, so the functionals' agreement on their size shows little, and it's their changes between members that test them. The runs have a frozen core, and on our test molecules r²SCAN's 2p shifts of Al, Si, P and S were on average 6 to 7% larger than all-electron PySCF's, by up to 0.6 eV, and some metals' were off by as large a share or more. A small shift whose initial- and final-state parts nearly cancel can be off by a larger one. A member with unlike atoms of an element gives the sort that its note names. Unless the quantity names an element, that atom can be of another element from one member to the next, as the one that binds comes first. Outside metals each face has its own zero, its vacuum level, so a change of binding energy between faces includes that of their potentials, and spectra wouldn't show it as it stands. Members can differ in their site and coverage, and their own records have the known errors."], "members": [{"member": "SiCl4", "note": "2p3/2 of Cl in SiCl4, bonded to Si, and to Ti of the surface; its sort is unchecked against measurements", "r²SCAN": 201.09, "RPBE": 200.86, "PBEsol": 200.87}, {"member": "ZrCl4", "note": "2p3/2 of Cl in ZrCl4, bonded to Zr, and to Ti of the surface; the mean of 2 at 198.65 and 2 at 199.20 in r²SCAN; its own record has a doubt; its sort is unchecked against measurements", "r²SCAN": 198.93, "RPBE": 198.91, "PBEsol": 198.97}, {"member": "HfCl4", "note": "2p3/2 of Cl in HfCl4, bonded to Hf, and to Ti of the surface; its own record has a doubt; its sort is unchecked against measurements", "r²SCAN": 199.08, "RPBE": 199.08, "PBEsol": 199.12}], "agreement": {"margin": 0.1, "all methods": {"on_each_member's_sign": {"agree": 3, "disagree": 0}, "on_each_pair's_order": {"agree": 3, "disagree": 0}}, "RPBE against r²SCAN": {"on_each_member's_sign": {"agree": 3, "disagree": 0}, "on_each_pair's_order": {"agree": 3, "disagree": 0}, "mean_difference": -0.0833, "mean_absolute_difference_as_percent_of_the_mean_size": 0.0, "mean_absolute_difference_in_changes_between_members_as_percent_of_their_mean_size": 10.6}, "PBEsol against r²SCAN": {"on_each_member's_sign": {"agree": 3, "disagree": 0}, "on_each_pair's_order": {"agree": 3, "disagree": 0}, "mean_difference": -0.0467, "mean_absolute_difference_as_percent_of_the_mean_size": 0.1, "mean_absolute_difference_in_changes_between_members_as_percent_of_their_mean_size": 12.0}}}, {"quantity": "shift from the substrate's own line, of a surface atom that the species has changed, in eV", "methods_and_checks": ["Plane-wave PAW DFT in VASP 6.6.1, as the difference of total energies with and without a core hole, corrected on a surface for the hole's periodic images. Each functional takes the same structure, which r²SCAN+rVV10 in our DFT code relaxed, mostly from a learned potential's proposal. Each element's binding energies are tied to one measured line, so the functionals' agreement on their size shows little, and it's their changes between members that test them. The runs have a frozen core, and on our test molecules r²SCAN's 2p shifts of Al, Si, P and S were on average 6 to 7% larger than all-electron PySCF's, by up to 0.6 eV, and some metals' were off by as large a share or more. A small shift whose initial- and final-state parts nearly cancel can be off by a larger one. A member with unlike atoms of an element gives the sort that its note names. Unless the quantity names an element, that atom can be of another element from one member to the next, as the one that binds comes first. Outside metals each face has its own zero, its vacuum level, so a change of binding energy between faces includes that of their potentials, and spectra wouldn't show it as it stands. Members can differ in their site and coverage, and their own records have the known errors."], "members": [{"member": "SiCl4", "note": "2p3/2 of surface Ti bonded to 8 Si, and to Cl of the species; its sort is unchecked against measurements", "r²SCAN": 0.46, "RPBE": 0.42, "PBEsol": 0.43}, {"member": "ZrCl4", "note": "2p3/2 of surface Ti bonded to 8 Si, and to Cl and Zr of the species; its own record has a doubt; its sort is unchecked against measurements", "r²SCAN": 0.61, "RPBE": 0.56, "PBEsol": 0.56}, {"member": "HfCl4", "note": "2p3/2 of surface Ti bonded to 8 Si, and to Cl and Hf of the species; its own record has a doubt; its sort is unchecked against measurements", "r²SCAN": 0.6, "RPBE": 0.55, "PBEsol": 0.56}], "agreement": {"margin": 0.1, "all methods": {"on_each_member's_sign": {"agree": 3, "disagree": 0}, "on_each_pair's_order": {"agree": 2, "disagree": 0, "too_close_to_tell": 1}}, "RPBE against r²SCAN": {"on_each_member's_sign": {"agree": 3, "disagree": 0}, "on_each_pair's_order": {"agree": 2, "disagree": 0, "too_close_to_tell": 1}, "mean_difference": -0.0467, "mean_absolute_difference_as_percent_of_the_mean_size": 8.4, "mean_absolute_difference_in_changes_between_members_as_percent_of_their_mean_size": null}, "PBEsol against r²SCAN": {"on_each_member's_sign": {"agree": 3, "disagree": 0}, "on_each_pair's_order": {"agree": 2, "disagree": 0, "too_close_to_tell": 1}, "mean_difference": -0.04, "mean_absolute_difference_as_percent_of_the_mean_size": 7.2, "mean_absolute_difference_in_changes_between_members_as_percent_of_their_mean_size": null}}}]}